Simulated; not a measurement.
{"formula": "Sc2Si2O7", "space_group": "C2/m", "property": "point defect", "of": {"defect": "Mg on Sc's site"}, "method": {"name": "HSE06 supercell at one k-point, with the atoms held where r²SCAN left them after a search in PBEsol, and corrected for its size", "program": "VASP 6.6.1, with our DFT code for the band gap and the permittivities, and pydefect 0.10.1 for the correction", "known_error": "Only two deep acceptors' levels were checked, which were 0.06 and 0.13 eV deeper than measured; it binds localised holes less deeply than our study in r²SCAN, by up to 2 eV in the widest gaps."}, "notes": ["Charges from +1 to −1 were calculated, in a supercell of 88 atoms whose images lie 10.2 Å apart. There, at one mean-value k-point, away from Γ, VASP relaxed nine defect structures with PBEsol, and then, with r²SCAN, the best at each charge that the defect held. A relaxation stops, often at its first step in the second functional, once it is predicted to gain under 4 meV more in the first or 8 meV in the second, and that gain is counted. One that runs out of steps may have up to 50 meV left. The size correction (after Kumagai and Oba) uses a static permittivity of 8.6 to 11.3 by axis.", "Only the nearest neighbours are listed, so longer bonds may be left out.", "The remaining notes are on the crystal's structure and ground state.", "The gap in r²SCAN is typically 20 to 30% too narrow, by our tests."], "caution": "Some of these results are doubtful; see the notes after them.", "structure": {"cell": {"a": 6.514, "b": 8.5, "c": 4.688, "beta": 102.81}, "sites": [["Sc", "4g", 0, 0.3097, 0], ["Si", "4i", 0.2239, 0, 0.408], ["O", "2c", 0, 0, 0.5], ["O", "4i", 0.3939, 0, 0.7204], ["O", "8j", 0.2359, 0.1575, 0.2131]], "relaxed_in": "r²SCAN", "starting_structure": "a measured one from the Crystallography Open Database"}, "values": {"host_band_gap_eV": 6.39, "stable_charges": [0, -1], "further_charges_may_be_stable": true, "transition_levels": [{"charges": "0/-1", "above_valence_band_eV": 0.88, "below_conduction_band_eV": 5.51}]}, "ground_state": {"method": "r²SCAN", "program": "our DFT code", "energy_above_hull_meV_per_atom": 0, "magnetic_order": "none"}, "notes_on_the_results": {"notes": ["VASP then ran HSE06 on two of the defect's structures and on the perfect cell, with the atoms held. Those are the states that were stable in r²SCAN or might become so, and the hybrid hasn't tested any other charge. The valence-band top is the perfect cell's highest level, moved by r²SCAN's step from its k-point to the true top, and the gap of 6.4 eV is HSE06's by our DFT code.", "As the Fermi level rises through the gap, the defect's charge goes from 0 to −1. (0/−1) lies 0.88 eV above the valence-band top and 5.51 eV below the conduction-band bottom. No positive state was found to be stable in the gap (but no starting structure put a second hole into the first one's distortion).", "Counting from the valence-band top, the study from r²SCAN's energies, in the same gap, has (0/−1) at 1.54 eV. That study's energy at a charge of 0 isn't plain r²SCAN's, whose self-interaction tends to spread a carrier. The trapped hole's energy is taken from its orbital, as calculated in the same structure without that carrier.", "At a charge of −1, it has 6 O at 2.07 to 2.26 Å, where Sc had 6 O at 2.09 to 2.19 Å. At a charge of 0, with one unpaired electron and 69% of the atoms' spin on one O, it has 6 O at 2.03 to 2.24 Å, where Sc had 6 O at 2.09 to 2.19 Å.", "With self-interaction taken out, the study in r²SCAN traps a hole 1.54 eV from the valence-band top, at a charge of 0. Methods can differ by half an eV or more on such a carrier, even on one structure.", "HSE06 often makes so wide a gap too narrow, by a few tenths of an eV or, in the widest, by over 2 eV, so levels may lie further from one edge or both than is given, and one just inside the true gap may be missed."]}, "run_times": {"this_property": ["Our DFT code, r²SCAN single point (11 atoms, 80 k-points): 6 s on 4 vCPUs (AMD EPYC).", "Our DFT code, HSE06 single point with band energies (11 atoms, 48 k-points, bands at 2 k-points): 16 s on 16 vCPUs (AMD EPYC).", "Our DFT code, r²SCAN single point with band energies (11 atoms, 144 k-points, bands at 4 k-points): 8 s on 4 vCPUs (AMD EPYC).", "Our DFT code, r²SCAN DFPT Γ-point phonons, permittivity and Born charges with their ground state (11 atoms, 80 k-points, further k-points of its own for the field's response): 67 s on 16 vCPUs (Intel Xeon).", "pydefect, finite-size charge corrections, 17 runs: 2 to 3 s each on 4 vCPUs (AMD EPYC), summing to 44 s.", "Its runs, timed or not, include those on the perfect crystal, and the semilocal search for the defect's structures."]}}